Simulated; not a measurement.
{"formula": "K7OI4", "space_group": "C2/m", "property": "relaxed structure and formation energy", "method": {"name": "r²SCAN+rVV10", "program": "dft"}, "notes": ["A learned potential took the relaxation's first steps, and DFT finished it. No distortion of lower symmetry was looked for, except any that an order of spins or orbitals brings, so the crystal may be unstable against one.", "The values with spin–orbit coupling rest on a further run, with no atom moved. All the others leave it out.", "The hull is built from a list of measured and predicted phases of these elements, in the same method. Most of those were relaxed by a learned potential and then loosely by DFT, which in a few left the potential's cell as it was.", "The states at the Fermi level are averaged over about 0.1 eV.", "A label such as K1 counts that element's sites, in the structure's order.", "The formation energy is relative to bcc K, O₂ molecules and solid I₂.", "Our list of phases has no other structure of this formula, so none was compared."], "structure": {"cell": {"a": 18.345, "b": 5.093, "c": 12.027, "beta": 116.99}, "sites": [["K", "2a", 0, 0, 0], ["K", "4i", 0.1534, 0, 0.5957], ["K", "4i", 0.3796, 0, 0.0623], ["K", "4i", 0.3979, 0, 0.7687], ["O", "2b", 0, 0.5, 0], ["I", "4i", 0.0124, 0, 0.7104], ["I", "4i", 0.2249, 0, 0.1685]], "relaxed_in": "r²SCAN+rVV10", "before_relaxation": {"source": "a calculated one from the Alexandria database", "space_group": "C2/m", "cell": {"a": 18.825, "b": 5.244, "c": 12.27, "beta": 116.96}, "sites": [["K", "2a", 0, 0, 0], ["K", "4i", 0.1521, 0, 0.5967], ["K", "4i", 0.3803, 0, 0.0615], ["K", "4i", 0.3992, 0, 0.7695], ["O", "2b", 0, 0.5, 0], ["I", "4i", 0.0103, 0, 0.7083], ["I", "4i", 0.2258, 0, 0.1719]]}}, "values": {"formation_energy_eV_per_atom": -1.399, "energy_above_hull_meV_per_atom": 56, "cohesive_energy_eV_per_atom": 2.66, "band_gap_eV": 0.0, "states_at_fermi_level_per_eV_per_atom": 0.14, "unenhanced_sommerfeld_coefficient_mJ_per_K2_per_mol_of_atoms": 0.33, "density_g_per_cm3": 2.64, "volume_Å3_per_atom": 41.72, "magnetic_order": "none", "formation_energy_with_spin_orbit_eV_per_atom": -1.389, "band_gap_with_spin_orbit_eV": 0.0, "states_at_fermi_level_with_spin_orbit_per_eV_per_atom": 0.14, "dimensions_of_bonding": 3, "is_polar": false, "nearest_neighbours_Å": {"K–O": 2.55, "K–I": 3.44}, "neighbours": {"K1": "2 O at 2.55 Å (180° apart), 4 I (2 at 3.59 and 2 at 3.68 Å) and 8 K (4 at 3.61 and 4 at 3.66 Å) [KO₂I₄ octahedron]", "K2": "4 I (1 at 3.44, 1 at 3.55 and 2 at 3.71 Å) [KI₄, with angles of 87, 88, 90 and 137°]", "K3": "1 O at 2.64 Å and 5 I (3 at 3.60 and 2 at 3.61 Å) [KOI₅ octahedron]", "K4": "1 O at 2.55 Å, 4 I (2 at 3.57 and 2 at 3.70 Å) and 4 K (2 at 3.61, 1 at 3.64 and 1 at 3.70 Å)", "O": "6 K (4 at 2.55 and 2 at 2.64 Å)", "I1": "7 K at 3.44 to 3.60 Å", "I2": "8 K at 3.60 to 3.71 Å"}, "lowest_mixture_of_other_formulas": [{"formula": "K4OI2", "space_group": "I4/mmm", "share_of_atoms": 0.583, "formation_energy_eV_per_atom": -1.526, "structure_is_from": "the Materials Project"}, {"formula": "KI", "space_group": "Fm-3m", "share_of_atoms": 0.333, "formation_energy_eV_per_atom": -1.693, "structure_is_from": "the Materials Project"}, {"formula": "K", "share_of_atoms": 0.083}], "energy_above_that_mixture_meV_per_atom": 56}, "notes_on_the_results": {"notes": ["The relaxed crystal is itself among the listed phases, one from Alexandria.", "No moments survive from a start with parallel spins.", "Its Fermi level lies about 0.6 eV above a gap of about 0.7 eV, with 1 electron between them for every 12 atoms."], "on_the_method": {"known_error": "On compounds with a large volume per atom in our tests, it missed measured formation enthalpies by 0.06 eV per atom and volumes by 1.7% on average. Its competing phases and elements may have used any of our builds. Put on one zero, their energies agreed within 0.13 meV per atom in nine of ten, but about one magnetic run in fifty ended in another state."}}, "run_times": {"relaxation_and_ground_state": ["The learned potential PET-MAD, first guess at the structure, which DFT may not use (12 atoms): 13 s on 4 vCPUs (Intel Xeon).", "r²SCAN+rVV10 single point (12 atoms, 24 k-points, spin-polarised): 28 s on 4 vCPUs (Intel Xeon).", "r²SCAN+rVV10 single point, 2 runs (12 atoms, 81 k-points, light settings): 8 s and 13 s (spin-polarised) on 16 vCPUs (Intel Xeon).", "r²SCAN+rVV10 relaxation, 2 runs (12 atoms): 20 s (200 k-points, 2 steps) and 31 s (96 k-points, 5 steps) on 16 vCPUs (Intel Xeon).", "r²SCAN+rVV10 single point with band energies (12 atoms, 108 k-points, bands at 140 k-points): 20 s on 16 vCPUs (Intel Xeon).", "r²SCAN+rVV10 single point with density of states (12 atoms, 54 k-points, 432-point k-mesh for the density of states): 24 s on 16 vCPUs (Intel Xeon).", "r²SCAN+rVV10+SOC single point with density of states (12 atoms, 54 k-points, 432-point k-mesh for the density of states): 2.0 min on 16 vCPUs (Intel Xeon).", "Together these used 66 vCPU-minutes."]}}